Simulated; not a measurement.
{"formula": "CaYb2SbBr3", "space_group": "P4/mmm", "property": "refractive index and optical absorption", "method": {"name": "r²SCAN+rVV10 by independent particles, moved to HSE06's gap, without excitons, local fields, phonons or spin–orbit coupling", "program": "dft"}, "notes": ["The remaining notes are on the crystal's structure and ground state.", "r²SCAN binds trivalent Yb too weakly, by about 0.6 eV for each Yb atom beyond its usual error, and divalent YbCl₂ by 0.4, in our tests against measurement.", "r²SCAN puts ytterbium's filled 4f states too high, so the real gap may be much wider than r²SCAN's."], "caution": "Some of these results are doubtful; see the notes after them.", "values": {"refractive_index_at_589_nm": null, "onset_of_direct_absorption_at_1_per_μm_eV": null}, "structure": {"cell": {"a": 6.017, "c": 6.017}, "sites": [["Ca", "1a", 0, 0, 0], ["Yb", "2e", 0, 0.5, 0.5], ["Sb", "1b", 0, 0, 0.5], ["Br", "1d", 0.5, 0.5, 0.5], ["Br", "2f", 0, 0.5, 0]], "relaxed_in": "r²SCAN+rVV10", "starting_structure": "a calculated one from the Open Quantum Materials Database"}, "ground_state": {"method": "r²SCAN+rVV10", "program": "dft", "energy_above_hull_meV_per_atom": 31, "magnetic_order": "none"}, "notes_on_the_results": {"notes": ["The unshifted direct gap is under 0.15 eV. The dipoles grow as one over that gap, and a shift doesn't shrink them, so the absorption near the edge can be far too high. So none of the figures in these notes is given as a value.", "Optical spectrum by independent particles, in the DFT code with r²SCAN+rVV10, without excitons, local fields, phonons or spin–orbit coupling. Every transition is moved up by 1.52 eV, which makes the least direct gap 1.60 eV, as in HSE06. That is also its band gap.", "The transition across r²SCAN+rVV10's least direct gap, at Γ, is weak: its Kane energy 2|p|²/m is 0.61 eV, as a mean over polarisations (0.91 across c and 0.00 along c). That is summed over the 2 transitions within about 0.03 eV of the lowest. The first one at that point whose mean Kane energy is 1 eV or more lies 1.75 eV higher. But absorption is strong just above that gap, from transitions at other k-points, so this one doesn't describe the edge, which is given no Kane energy.", "Averaged over polarisations, absorption reaches 1 per μm (10⁴ cm⁻¹) at 1.60 eV, which is at the band gap of 1.60 eV, and 10 per μm at 1.63 eV. At 589 nm (2.10 eV) it is 31 per μm.", "The polarisations' onsets lie close together: their spread, from where one reaches 1 per μm to where all do, is 0.03 eV.", "Up to 9 eV, the mean ε₂, smoothed by 0.1 eV, has peaks of 8.3 at 1.9 eV, 4.9 at 6.8 eV and 4.8 at 8.3 eV.", "With the ions held, the mean permittivity is 6.60 in the static limit, for a long-wave index of 2.57 and a birefringence of 0.276. At 589 nm the mean refractive index is 2.30 (2.24 across c and 2.48 along c), with a birefringence of 0.238. That photon's energy lies above the direct gap, so the index there is the real part of a complex one, and can change fast with the wavelength. The mean index doesn't rise from 656 nm to 486, where it is 3.02 and 1.81, so it has no Abbe number.", "Sunlight (AM1.5G) offers 25.4 mA/cm² above the band gap of 1.60 eV, of which a film 500 nm thick on a mirror, with no reflection at its front, absorbs 25.4. With only the radiative loss of a perfect absorber with that gap, the film's efficiency would be 30.5%.", "The shift exceeds the gap that it corrects, so the strength of the absorption near the edge is uncertain. If p, d or f levels of Sb form a band edge, spin–orbit coupling mixes them, which can brighten a weak or forbidden transition, though not one that parity forbids. r²SCAN+rVV10 misplaces the f levels of Yb, so the transitions from or to them are unreliable.", "The remaining notes are on the crystal's structure and ground state.", "Spin–orbit coupling takes the ground state's density of states at the Fermi level from 0.00 to 5.23 per eV per atom."], "on_the_method": {"known_error": "Our tests don't cover a spectrum that fails its checks."}}, "run_times": {"this_property": ["HSE06 single point with band energies (7 atoms, 5×5×5 k-mesh, bands at 7 k-points): 97 s on 16 vCPUs (Intel Xeon).", "r²SCAN+rVV10 single point with independent-particle optics (7 atoms, 250 k-points, 101 bands, k·p interpolation between the k-points): 78 s on 4 vCPUs (Intel Xeon).", "r²SCAN+rVV10 single point with independent-particle optics (7 atoms, 250 k-points, 1 k-point for the optics, 25 empty bands): 40 s on 4 vCPUs (Intel Xeon).", "Together these used 34 vCPU-minutes."]}}